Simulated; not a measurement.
{"formula": "CsBiNb2O7", "space_group": "Pmc2_1", "property": "surface energy and band edges", "of": {"face": "(1 0 0)", "termination": "half a plane of Cs, with O at 1.63 Å beneath it as cut"}, "method": {"name": "r²SCAN on a slab, with HSE06 for the band edges that are marked so", "program": "dft", "known_error": "In our tests on ten faces, ionisation energies were on average 0.4 eV off in HSE06 and 0.8 in r²SCAN, and up to 1.1 and 1.7 too low (MgO), and seven faces' affinities 0.3 and 0.4 eV off on average, and up to 0.9 and 1.2; the surface energy is untested."}, "notes": ["The cut leaves half of one plane on each side, and a face that ends in a whole plane can have very different values.", "The cut breaks 26.9 Cs–O (3.08 to 3.24 Å) bonds per nm², for the two new faces together.", "The slab is bare and stoichiometric. A learned potential (PET-OMat) chose its cut and starting positions, from which r²SCAN relaxed it, with its middle held. A reconstruction may have been missed."], "values": {"surface_energy_J_per_m2": 0.28, "ionisation_energy_eV": 4.18, "electron_affinity_eV": 1.13, "ionisation_energy_hse06_eV": 4.81, "electron_affinity_hse06_eV": 0.85, "gap_at_face_eV": 3.05, "tensile_surface_stress_averaged_over_directions_N_per_m": -0.1, "outer_atoms_move_out_from_slab_middle_A": {"Cs": -0.52}}, "structure": {"cell": {"a": 11.539, "b": 5.417, "c": 5.495}, "sites": [["Cs", "2a", 0, 0.2426, 0], ["Bi", "2b", 0.5, 0.223, 0.0585], ["Nb", "4c", 0.2932, 0.2543, 0.4933], ["O", "2b", 0.5, 0.1773, 0.4547], ["O", "4c", 0.1409, 0.2752, 0.4968], ["O", "4c", 0.3169, 0.0547, 0.1737], ["O", "4c", 0.3409, 0.4664, 0.7626]], "relaxed_in": "r²SCAN", "starting_structure": "a calculated one from the Materials Project", "slab": {"atoms": 44, "thickness_A": 23.1, "surface_cell": {"a": 5.42, "b": 5.49, "gamma": 90.0}}}, "ground_state": {"method": "r²SCAN", "program": "dft", "energy_above_hull_meV_per_atom": 0, "magnetic_order": "none"}, "notes_on_the_results": {"notes": ["The values leave out spin–orbit coupling, which takes the crystal's gap from 3.05 to 3.04 eV, and can move both band edges.", "The remaining notes are on the crystal's structure and ground state.", "Without spin–orbit coupling, a wide gap in r²SCAN of an oxide of Bi is typically within about 10% of the measured edge of absorption."]}, "run_times": {"this_property": ["The learned potential PET-OMat, first guess at the structure, which DFT may not use (22 atoms): 12 s on 4 vCPUs (AMD EPYC).", "The learned potential PET-OMat, screening and relaxations of candidate slabs, 2 runs (at most 128 atoms): 2.7 min (1 face) and 9.2 min (14 faces) on 16 vCPUs (AMD EPYC).", "r²SCAN relaxation in a fixed cell, 6 runs (cell with vacuum): from 12 s (22 atoms, 9 k-points, 5 steps) to 2.8 min (110 atoms, 6 k-points, 12 steps) on 16 vCPUs (AMD EPYC), summing to 7.0 min.", "r²SCAN single point, 4 runs (22 atoms): from 20 s (9 k-points, cell with vacuum) to 36 s (56 k-points) on 4 vCPUs (AMD EPYC), summing to 1.9 min.", "r²SCAN single point, 7 runs (cell with vacuum): from 15 s (66 atoms, 3 k-points) to 97 s (110 atoms, 8 k-points) on 16 vCPUs (AMD EPYC), summing to 4.9 min.", "r²SCAN single point with band energies, 3 runs (cell with vacuum): from 47 s (44 atoms, 16 k-points, bands at 28 k-points) to 3.1 min (110 atoms, 8 k-points, bands at 18 k-points) on 16 vCPUs (AMD EPYC), summing to 6.8 min.", "r²SCAN single point with band energies, 2 runs (22 atoms, bands at 1 k-point): 18 s (18 k-points) and 21 s (24 k-points) on 4 vCPUs (AMD EPYC).", "HSE06 single point with band energies (22 atoms, 18 k-points, bands at 3 k-points): 26 s on 16 vCPUs (AMD EPYC).", "HSE06 single point, 3 runs (cell with vacuum): from 23 s (22 atoms, 9 k-points) to 1.9 min (66 atoms, 3 k-points) on 16 vCPUs (AMD EPYC), summing to 3.6 min.", "Together these used 9.4 vCPU-hours.", "These runs were for 3 cuts of its faces together."]}}